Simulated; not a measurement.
{"formula": "RbAcAu2Sb2", "space_group": "P-3m1", "property": "band gap", "method": {"name": "HSE06, without phonons or spin–orbit coupling, but for the values that name the coupling", "program": "dft", "known_error": "In our tests HSE06 closed several narrow gaps, of up to 0.3 eV, and an optical one of 0.75 eV. A zero can also be false where the real crystal has a lower symmetry."}, "values": {"band_gap_eV": 0.0, "band_gap_with_spin_orbit_eV": 0.0}, "structure": {"cell": {"a": 4.728, "c": 9.601}, "sites": [["Rb", "1a", 0, 0, 0], ["Ac", "1b", 0, 0, 0.5], ["Au", "2d", "1/3", "2/3", 0.2888], ["Sb", "2d", "1/3", "2/3", 0.7294]], "relaxed_in": "r²SCAN+rVV10", "starting_structure": "a calculated one from the Alexandria database"}, "ground_state": {"method": "r²SCAN+rVV10", "program": "dft", "energy_above_hull_meV_per_atom": 0, "band_gap_eV": 0.0, "band_gap_with_spin_orbit_eV": 0.0, "magnetic_order": "none"}, "notes_on_the_results": {"notes": ["The valence and conduction bands overlap, by at least 0.31 eV.", "When HSE06 is made self-consistent with spin–orbit coupling, any gap is still under 0.05 eV."]}, "run_times": {"this_property": ["HSE06 single point with band energies (6 atoms, 108 k-points, bands at 5 k-points): 41 s on 16 vCPUs (Intel Xeon).", "HSE06+SOC single point with band energies (6 atoms, 108 k-points, bands at 2 k-points): 55 min on 32 vCPUs (Intel Xeon).", "Together these used 29 vCPU-hours."]}}